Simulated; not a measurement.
{"formula": "Ga2CrMoO6", "space_group": "C2/c", "property": "electronic permittivity and Born charges", "method": {"name": "HSE06 perturbation theory, with the ions held, on the structure from r²SCAN+U (U = 1 eV on Cr and 2.7 eV on Mo), in its magnetic order and averaged over that order's domains", "program": "dft", "known_error": "In our tests of HSE06 on 15 magnetic insulators, beside four in which it gave no value or didn't finish, the electronic permittivity was typically 6% from the measured one, and no crystal's mean error was much over 10%, except in two compounds of Eu, whose values were 20 and 51% too high, but no tested crystal had a moment on a 4d or 5d metal."}, "notes": ["The indices and the reflectance, at normal incidence, hold well below the gap and above the vibrations, and the polarisability is by Clausius and Mossotti's relation. A single permittivity is a mean over directions, and the single index and the reflectance follow from the mean electronic permittivity. The principal indices are listed lowest first, and the birefringence is their spread.", "Tensors have x along a and y in the plane of a and b, and a Born tensor is that of the atom at its site's listed position, with a row for each direction of the field. An element's sites are numbered in the structure's order.", "The structure's stability wasn't tested in HSE06.", "The remaining notes are on the crystal's structure and ground state.", "The gap in r²SCAN+U may be too narrow, but a U on Mo or W can also open a gap in a crystal that is really a metal.", "r²SCAN+U can choose the wrong magnetic order, or give one to a crystal that really has none."], "values": {"electronic_permittivity": 4.2, "refractive_index": 2.05, "principal_refractive_indices": [1.971, 2.069, 2.107], "birefringence": 0.135, "reflectance_below_the_gap": 0.118, "electronic_polarisability_Å3_per_formula_unit": 13.9, "electronic_permittivity_tensor": [[3.9, 0, -0.09], [0, 4.28, 0], [-0.09, 0, 4.42]], "born_charges_e": [{"site": "Ga", "mean": 3.06, "tensor": [[3.31, -0.19, 0.22], [-0.07, 2.95, 0.04], [0.15, -0.1, 2.93]]}, {"site": "Cr", "mean": 3.2, "tensor": [[2.35, 0, -0.32], [0, 3.67, 0], [-0.43, 0, 3.59]]}, {"site": "Mo", "mean": 3.15, "tensor": [[2.7, 0, -0.34], [0, 3.17, 0], [-0.12, 0, 3.58]]}, {"site": "O1", "mean": -2.13, "tensor": [[-2.32, -0.01, -0.09], [-0.06, -2.07, -0.08], [-0.02, 0.05, -1.99]]}, {"site": "O2", "mean": -2.03, "tensor": [[-1.6, 0.61, -0.23], [0.65, -2.04, -0.01], [-0.29, -0.06, -2.47]]}, {"site": "O3", "mean": -2.08, "tensor": [[-1.92, 0.53, 0.43], [0.64, -2.26, 0.1], [0.44, 0.11, -2.05]]}]}, "structure": {"cell": {"a": 9.673, "b": 8.916, "c": 5.314, "beta": 100.68}, "sites": [["Ga", "8f", 0.1916, 0.0929, 0.3077], ["Cr", "4e", 0, 0.4093, 0.25], ["Mo", "4e", 0, 0.7653, 0.25], ["O", "8f", 0.1107, 0.4183, 0.6134], ["O", "8f", 0.1153, 0.2564, 0.1286], ["O", "8f", 0.1338, 0.0755, 0.6168]], "relaxed_in": "r²SCAN+U (U = 1 eV on Cr and 2.7 eV on Mo)", "starting_structure": "a calculated one from the Alexandria database"}, "ground_state": {"method": "r²SCAN+U", "program": "dft", "energy_above_hull_meV_per_atom": 7, "magnetic_order": "antiferromagnetic"}, "run_times": {"this_property": ["HSE06 single point (40 atoms, 12 k-points, spin-polarised): 93 s on 16 vCPUs (AMD EPYC).", "HSE06 DFPT permittivity and Born charges with their ground state (40 atoms, 12 k-points, further k-points of its own for the field's response, spin-polarised): 12 min on 32 vCPUs (AMD EPYC).", "Together these used 6.8 vCPU-hours."]}}